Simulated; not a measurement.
{"material": "Pm-3m LiTl(100) on I4₁/amd YSi₂(001)", "family": "joints between two conductors", "design": {"substrate": "YSi2", "film": "LiTl", "fit": 1}, "method": "One abrupt interface between two stoichiometric slabs in vacuum, at 0 K, with the film strained to the substrate. Indices are on the axes of each space group's standard setting. Each crystal was relaxed beforehand in r²SCAN+rVV10 in VASP. The learned potential PET-MAD ranked its faces and endings, and with D3 chose the arrangement, and but for magnetic metals and some other magnets set the film's thinning and inner displacements and each slab's far face, which DFT holds as they are. r²SCAN+rVV10 in our DFT code (PAW, 480 eV, dipole correction) relaxed up to 6 Å on each side of the interface, and the same atoms of each slab alone, for up to three pairs of endings. The values are those of the pair with the highest work of separation less the cost of its two cuts, which is the potential's less what the bare slabs gain in DFT.", "check_against_measurements": {"summary": "The works were compared with published values for 30 pairs. The 6 pairs of solid elements, whose values rest on estimated surface energies, were 0.27 J/m² off (root mean square), but the 24 of a metal on a carbide, nitride or boride, mostly measured as liquid drops and then raised by 28% (the median by which the solid metals' calculated surface energies exceed their liquids' measured surface tensions), were 1.3 J/m² too high on average, and their differences hardly beat predicting none (1.15 against 1.26 J/m²). The work functions of 41 faces, nearly all of elements, were 0.31 eV off, and 0.11 eV too low on average. Works between other compounds, and the distance, are unchecked. About a fifth of the library was added after this comparison: most of its magnets, ordered alloys and semimetals, every crystal of over 24 atoms, and those with Pr, Nd or a noble gas.", "properties": {"work of separation": {"bar": "missed, with an error in a change of 1.18 J/m², against a bar of 0.45 and 1.44 for predicting no change", "least_change_taken_as_resolved": "1.45 J/m²"}, "contact potential": {"bar": "missed, with an error in a change of 0.41 eV, against a bar of 0.30 and 0.82 for predicting no change", "least_change_taken_as_resolved": "0.45 eV"}}}, "warnings": ["Nothing tests how far the two crystals would react in time, or whether this interface could be grown. Other faces, endings or oxygen contents can give very different values."], "caution": "Some of these results are doubtful; see the notes after them.", "substrate": {"formula": "YSi2", "space_group": "I4_1/amd", "lattice_lengths_A": [3.953, 3.953, 14.593], "face": "(001)", "cells_in_the_ending": 1, "outer_planes_before_relaxing": "Si, Y at 1.2 Å, Si at 2.4 Å", "on_the_relaxed_bare_face": "each element's outermost atom lies at a depth of 0.0 Å for Si and 1.1 Å for Y", "bare_work_function_eV": 4.48}, "film": {"formula": "LiTl", "space_group": "Pm-3m", "lattice_lengths_A": [3.43, 3.43, 3.43], "face": "(100)", "cells_in_the_ending": 1, "outer_planes_before_relaxing": "Li, Tl at 1.7 Å", "on_the_relaxed_bare_face": "each element's outermost atom lies at a depth of 0.0 Å for Li and 1.4 Å for Tl", "note": "The lattice lengths are the unstrained crystal's, and the bare levels the strained film's.", "bare_work_function_eV": 2.67}, "fit": "5 cells of LiTl(100) on 4 of YSi₂(001), with [02-1] along [010], in 62.5 Å² and 88 atoms; the film is strained by +3.1% and +3.1% in the plane and −2.6% along its normal", "values": {"work_of_separation_J_per_m2": 1.23, "shortest_distance_across_A": 2.41, "contact_potential_eV": -1.81}, "standard_errors": {"work_of_separation_J_per_m2": 0.01, "contact_potential_eV": 0.59, "shortest_distance_across_A": 0.15}, "definitions": {"work_of_separation_J_per_m2": "The energy to part the interface into two relaxed slabs, with the film still strained.", "shortest_distance_across_A": "The shortest distance between an atom of the substrate and one of the film.", "contact_potential_eV": "The film's work function less the substrate's, on the bare faces that join.", "standard_errors": "Rough allowances for tied endings, a field in a slab, charge in r²SCAN's bands or a semimetal's gap on the k-mesh. They aren't statistical, and leave out the method's own error."}, "search": ["the learned potential PET-MAD, with D3's dispersion, relaxed 32 placings of 2 pairs of endings, and has a work of separation of 1.37 J/m² for this one", "YSi₂ ends, before relaxing and in one cell of its face, in Si, Y at 1.2 Å, Si at 2.4 Å", "LiTl ends, before relaxing and in one cell of its face, in Li, Tl at 1.7 Å"], "other_endings": ["in the same DFT with LiTl ending in Tl, Li at 1.7 Å, which ranks 0.02 J/m² behind: contact potential −0.63 eV and work of separation 1.21 J/m², with a bare work function of 3.85 eV for LiTl and Tl–Si nearest across (its joined cell's furthest atom, of Tl, moved 0.68 Å)", "another pair of endings ties with the first, in this ranking or in the potential's alone, so its values could have come first"], "bonding": "shortest distance across 2.41 Å (Li–Si, the film's atom first); contacts within 1.17 times their covalent radii and 0.7 Å of both atoms' shortest: Li–Si 16.0 per nm² at 2.41–2.66 Å, Li–Y 4.8 per nm² at 3.20–3.22 Å", "structure": {"cell_A": [[7.905, 0.0, 0.0], [0.0, 7.905, 0.0], [0.0, 0.0, 40.32]], "symbols": "Si Y Si Si Y Si Si Y Si Si Y Si Si Y Si Si Y Si Si Y Si Si Y Si Si Y Si Si Y Si Si Y Si Si Y Si Si Y Si Si Y Si Si Y Si Si Y Si Tl Li Tl Li Tl Li Tl Li Tl Li Tl Li Tl Li Tl Li Tl Li Tl Li Tl Li Tl Li Tl Li Tl Li Tl Li Tl Li Tl Li Tl Li Tl Li Tl Li", "substrate_atoms": 48, "positions_from_the_learned_potential_A": [[1.98, 7.9, 7.09], [0.0, 1.97, 8.19], [1.98, 7.9, 9.38], [1.98, 1.97, 10.63], [7.91, 7.9, 11.82], [1.98, 1.98, 12.94], [0.0, 1.98, 14.19], [1.97, 0.0, 15.33], [7.9, 1.98, 16.52], [7.89, 0.0, 17.73], [1.97, 1.97, 18.89], [3.95, 3.98, 20.02], [1.98, 3.95, 7.09], [0.0, 5.93, 8.19], [1.98, 3.95, 9.38], [1.98, 5.93, 10.63], [7.91, 3.95, 11.82], [1.98, 5.93, 12.94], [0.0, 5.93, 14.19], [1.97, 3.95, 15.33], [0.0, 5.92, 16.52], [7.9, 3.95, 17.76], [1.98, 5.94, 18.88], [3.94, 7.82, 20.05], [5.93, 7.9, 7.09], [3.96, 1.97, 8.19], [5.93, 7.9, 9.38], [5.93, 1.97, 10.63], [3.95, 7.9, 11.82], [5.93, 1.98, 12.94], [3.95, 1.98, 14.19], [5.93, 0.0, 15.32], [3.95, 1.97, 16.51], [3.95, 7.9, 17.74], [5.92, 1.97, 18.86], [7.89, 4.01, 20.08], [5.93, 3.95, 7.09], [3.96, 5.93, 8.19], [5.93, 3.95, 9.38], [5.93, 5.93, 10.63], [3.95, 3.95, 11.82], [5.93, 5.93, 12.94], [3.95, 5.93, 14.19], [5.93, 3.95, 15.32], [3.95, 5.93, 16.51], [3.94, 3.95, 17.73], [5.93, 5.94, 18.84], [0.02, 0.03, 20.03], [6.54, 7.32, 33.23], [7.34, 1.8, 31.41], [6.54, 7.33, 29.9], [7.34, 1.8, 28.24], [6.55, 7.33, 26.57], [7.4, 1.53, 24.9], [5.99, 7.67, 22.32], [7.62, 2.0, 21.63], [0.22, 4.16, 33.23], [1.01, 6.54, 31.41], [0.22, 4.17, 29.9], [1.02, 6.54, 28.24], [0.23, 4.17, 26.57], [1.05, 6.57, 24.82], [0.06, 4.06, 23.56], [0.36, 6.09, 21.68], [3.38, 5.74, 33.23], [4.17, 0.21, 31.41], [3.38, 5.75, 29.9], [4.18, 0.22, 28.24], [3.39, 5.75, 26.57], [4.16, 0.19, 24.89], [3.25, 6.11, 22.41], [3.96, 1.88, 21.43], [4.96, 2.58, 33.23], [5.76, 4.96, 31.41], [4.96, 2.59, 29.9], [5.76, 4.96, 28.24], [4.97, 2.59, 26.57], [5.62, 5.35, 24.69], [5.07, 2.71, 23.6], [5.85, 4.44, 21.64], [1.8, 1.0, 33.23], [2.59, 3.38, 31.41], [1.8, 1.0, 29.9], [2.6, 3.38, 28.24], [1.81, 1.01, 26.57], [2.61, 3.49, 24.87], [1.87, 1.05, 23.16], [2.02, 3.73, 21.66]], "relaxed_positions_A": [[1.98, 7.9, 7.09], [0.0, 1.97, 8.19], [1.98, 7.9, 9.38], [1.98, 1.97, 10.63], [7.91, 7.9, 11.82], [1.98, 1.98, 12.94], [0.0, 1.98, 14.19], [1.96, 0.01, 15.37], [7.9, 1.98, 16.58], [7.9, 0.02, 17.86], [1.96, 1.98, 19.01], [3.96, 4.0, 20.12], [1.98, 3.95, 7.09], [0.0, 5.93, 8.19], [1.98, 3.95, 9.38], [1.98, 5.93, 10.63], [7.91, 3.95, 11.82], [1.98, 5.93, 12.94], [0.0, 5.93, 14.19], [1.96, 3.95, 15.36], [-0.0, 5.95, 16.56], [7.91, 3.96, 17.83], [1.97, 5.96, 18.94], [3.91, 7.85, 20.14], [5.93, 7.9, 7.09], [3.96, 1.97, 8.19], [5.93, 7.9, 9.38], [5.93, 1.97, 10.63], [3.95, 7.9, 11.82], [5.93, 1.98, 12.94], [3.95, 1.98, 14.19], [5.93, 0.01, 15.35], [3.93, 1.97, 16.55], [3.94, 7.92, 17.83], [5.92, 1.98, 18.9], [7.87, 4.03, 20.16], [5.93, 3.95, 7.09], [3.96, 5.93, 8.19], [5.93, 3.95, 9.38], [5.93, 5.93, 10.63], [3.95, 3.95, 11.82], [5.93, 5.93, 12.94], [3.95, 5.93, 14.19], [5.93, 3.94, 15.36], [3.94, 5.94, 16.55], [3.93, 3.96, 17.81], [5.92, 5.95, 18.89], [0.0, 0.04, 20.19], [6.61, 7.28, 33.4], [7.4, 1.75, 31.58], [6.61, 7.29, 30.07], [7.41, 1.76, 28.41], [6.62, 7.29, 26.74], [7.5, 1.5, 25.07], [6.02, 7.61, 22.52], [7.47, 2.05, 21.72], [0.28, 4.12, 33.4], [1.08, 6.5, 31.58], [0.28, 4.12, 30.07], [1.08, 6.5, 28.41], [0.29, 4.13, 26.74], [1.09, 6.55, 24.9], [0.14, 4.0, 23.68], [0.39, 6.07, 21.8], [3.44, 5.7, 33.4], [4.24, 0.17, 31.58], [3.45, 5.7, 30.07], [4.25, 0.18, 28.41], [3.45, 5.71, 26.74], [4.14, 0.19, 24.94], [3.25, 6.06, 22.46], [4.05, 1.91, 21.52], [5.02, 2.54, 33.4], [5.82, 4.91, 31.58], [5.03, 2.54, 30.07], [5.83, 4.92, 28.41], [5.04, 2.55, 26.74], [5.65, 5.33, 24.76], [5.25, 2.66, 23.69], [5.85, 4.54, 21.76], [1.86, 0.96, 33.4], [2.66, 3.33, 31.58], [1.86, 0.96, 30.07], [2.66, 3.34, 28.41], [1.87, 0.97, 26.74], [2.7, 3.41, 24.96], [1.81, 1.01, 23.02], [2.01, 3.69, 21.72]], "largest_force_eV_per_A": 0.024}, "notes_on_the_results": {"warnings": ["The joined cell has rearranged, moving an atom of Li in LiTl by 1.8 Å, and another search could end elsewhere."]}, "run_times": ["structure search with the learned potential PET-MAD and D3 (88 atoms): 164 s on 16 vCPUs (AMD EPYC).", "r²SCAN+rVV10 relaxation of a slab in our DFT code, 5 runs (40 to 88 atoms): 15 to 69 s each on 16 vCPUs (AMD EPYC).", "r²SCAN+rVV10 single point of a slab in our DFT code, 5 runs (40 to 88 atoms): 22 to 77 s each on 16 vCPUs (AMD EPYC, Intel Xeon)."]}